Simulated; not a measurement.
{"formula": "Li3Mg2USe6", "space_group": "C2/m", "property": "electric field gradients and quadrupole couplings", "method": {"name": "r²SCAN", "program": "dft", "known_error": "In our tests on 74 crystals, none a known magnet or with a U, 83 quadrupole couplings lay typically 10% from the measured ones, but small ones can be far off, and in four salts with nearly degenerate d orbitals Fe's Mössbauer splittings were mostly 1.6 to 3 times too large."}, "notes": ["The gradients are for atoms at rest. Vzz is the tensor's principal value of largest size. A coupling is the size of eQVzz/h, for the isotope's tabulated quadrupole moment Q (Stone, IAEA, INDC(NDS)-0833, 2021). A site's number counts its element's sites in the structure's order.", "Spin–orbit coupling is left out, which can move the gradients at and beside U. In our tests it moved some heavy elements' by next to nothing, and Bi's in Bi₂Se₃ by over half.", "The gradients are those of the magnetic state, whose order, uneven filling of the orbitals or slight distortion can give a site a gradient or an asymmetry that the structure's symmetry forbids. Where it makes a site's atoms differ, the largest is given. An NQR line leaves out the hyperfine field of that order, which would split it.", "The remaining notes are on the crystal's structure and ground state.", "A partly filled 5f shell has several states in r²SCAN, and a calculation can end in one that is up to 0.1 eV per atom above the lowest, with another gap and another ranking of the magnetic orders.", "The ground state's moments on uranium are the spins alone, without the orbital moments that spin–orbit coupling brings. The real moments on uranium, and their order, may be quite different, or they may vanish.", "r²SCAN puts the filled 5f levels of uranium too high and the empty ones too low, so the real gap may be much wider than r²SCAN's.", "With spin–orbit coupling a gap in r²SCAN is usually too narrow, so it needn't be nearer the real one than the gap without.", "r²SCAN can choose the wrong magnetic order, or give one to a crystal that really has none."], "caution": "The crystal's structure or ground state is in some doubt; see the notes after the results.", "values": {"sites": {"Li1": {"Vzz_1e21_V_per_m2": 0.015, "asymmetry": 0.44, "isotope": "7Li", "quadrupole_coupling_size_MHz": 0.015, "highest_NQR_line_MHz": 0.008}, "Li2": {"Vzz_1e21_V_per_m2": -0.011, "asymmetry": 0.19, "isotope": "7Li", "quadrupole_coupling_size_MHz": 0.01, "highest_NQR_line_MHz": 0.005}, "Mg": {"Vzz_1e21_V_per_m2": 0.052, "asymmetry": 0.39, "Vzz_axis": "towards a neighbouring Se", "isotope": "25Mg", "quadrupole_coupling_size_MHz": 0.249, "highest_NQR_line_MHz": 0.073}, "U": {"Vzz_1e21_V_per_m2": null}, "Se1": {"Vzz_1e21_V_per_m2": -1.91, "asymmetry": 0.78}, "Se2": {"Vzz_1e21_V_per_m2": -1.89, "asymmetry": 0.41}}}, "structure": {"cell": {"a": 6.763, "b": 11.713, "c": 6.827, "beta": 109.25}, "sites": [["Li", "2a", 0, 0, 0], ["Li", "4g", 0, 0.3373, 0], ["Mg", "4h", 0, 0.1672, 0.5], ["U", "2d", 0, 0.5, 0.5], ["Se", "4i", 0.2467, 0, 0.7432], ["Se", "8j", 0.2481, 0.3331, 0.7456]], "relaxed_in": "r²SCAN", "starting_structure": "a calculated one from the Alexandria database"}, "ground_state": {"method": "r²SCAN", "program": "dft", "energy_above_hull_meV_per_atom": 0, "magnetic_order": "antiferromagnetic"}, "notes_on_the_results": {"notes": ["In 10²¹ V/m², Vzz comes out as −0.88 (asymmetry 0.66) at U. That isn't given as a value, since the f shell may be partly filled, and this calculation can't be relied on for which of its orbitals are filled.", "The remaining notes are on the crystal's structure and ground state.", "The ground state's band edges weren't searched for again with spin–orbit coupling, so its gap with that may be too wide."]}, "run_times": {"this_property": ["r²SCAN single point with electric field gradients (24 atoms, 96 k-points, spin-polarised): 1.7 min on 16 vCPUs (Intel Xeon)."]}}